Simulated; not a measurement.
{"formula": "ScNi7", "space_group": "P-6m2", "property": "relaxed structure and formation energy", "method": {"name": "r²SCAN", "program": "dft", "known_error": "On magnetic metals in our tests, it missed measured formation enthalpies by 0.08 eV per atom and volumes by 2% on average. Its competing phases and elements may have used any of our builds. Put on one zero, their energies agreed within 0.13 meV per atom in nine of ten, but about one magnetic run in fifty ended in another state."}, "notes": ["A learned potential took the relaxation's first steps, and DFT finished it. No distortion of lower symmetry was looked for, except any that an order of spins or orbitals brings, so the crystal may be unstable against one.", "The hull is built from a list of measured and predicted phases of these elements, in the same method. Most of those were relaxed by a learned potential and then loosely by DFT, which in a few left the potential's cell as it was.", "In our tests the cohesive energies of 22 transition metals missed by 0.4 eV per atom on average, and a compound carries its elements' errors in proportion.", "The states at the Fermi level are averaged over about 0.1 eV.", "A label such as Ni1 counts that element's sites, in the structure's order.", "The formation energy is relative to hcp Sc (ferromagnetic in r²SCAN, unlike the real metal; the moments lower that metal by about 40 meV per Sc atom) and ferromagnetic fcc Ni.", "Our list of phases has no other structure of this formula, so none was compared.", "r²SCAN can give a metal moments that are too large, or that the real one lacks, and can choose the wrong order."], "structure": {"cell": {"a": 5.084, "c": 4.102}, "sites": [["Sc", "1a", 0, 0, 0], ["Ni", "1d", "1/3", "2/3", 0.5], ["Ni", "3j", 0.4979, 0.5021, 0], ["Ni", "3k", 0.8226, 0.1774, 0.5]], "relaxed_in": "r²SCAN", "before_relaxation": {"source": "a calculated one from the Alexandria database", "space_group": "P-6m2", "cell": {"a": 5.136, "c": 4.145}, "sites": [["Sc", "1a", 0, 0, 0], ["Ni", "1d", "1/3", "2/3", 0.5], ["Ni", "3j", 0.4983, 0.5017, 0], ["Ni", "3k", 0.8234, 0.1766, 0.5]]}}, "values": {"formation_energy_eV_per_atom": -0.1, "energy_above_hull_meV_per_atom": 106, "cohesive_energy_eV_per_atom": 4.67, "band_gap_eV": 0.0, "states_at_fermi_level_per_eV_per_atom": 1.31, "unenhanced_sommerfeld_coefficient_mJ_per_K2_per_mol_of_atoms": 3.1, "density_g_per_cm3": 8.24, "volume_Å3_per_atom": 11.48, "magnetic_order": "ferromagnetic", "kind_of_order_is_decided_in_this_method": true, "net_moment_μB_per_formula_unit": 3.44, "dimensions_of_bonding": 3, "is_polar": false, "nearest_neighbours_Å": {"Ni–Ni": 2.38, "Sc–Ni": 2.54}, "neighbours": {"Sc": "12 Ni (6 at 2.54 and 6 at 2.58 Å) [anticuboctahedron]", "Ni1": "12 Ni (6 at 2.51 and 6 at 2.54 Å) [anticuboctahedron]", "Ni2": "10 Ni (4 at 2.50, 4 at 2.51 and 2 at 2.57 Å) and 2 Sc at 2.54 Å [anticuboctahedron]", "Ni3": "10 Ni at 2.38 to 2.71 Å and 2 Sc at 2.58 Å [anticuboctahedron]"}, "lowest_mixture_of_other_formulas": [{"formula": "ScNi4", "space_group": "C2/m", "share_of_atoms": 0.625, "formation_energy_eV_per_atom": -0.329, "structure_is_by_analogy": true}, {"formula": "Ni", "share_of_atoms": 0.375}], "energy_above_that_mixture_meV_per_atom": 106}, "run_times": {"relaxation_and_ground_state": ["The learned potential PET-OMat, first guess at the structure, which DFT may not use (8 atoms): 7 s on 4 vCPUs (Intel Xeon).", "r²SCAN single point, 9 runs (8 atoms): from 18 s (640 k-points, light settings) to 94 s (1,200 k-points, spin-polarised) on 4 vCPUs (Intel Xeon), summing to 8.1 min.", "r²SCAN single point, 6 runs (16 atoms, spin-polarised): from 22 s to 2.5 min (both of those: 320 k-points, light settings) on 16 vCPUs (Intel Xeon), summing to 5.5 min.", "r²SCAN relaxation, 5 runs (spin-polarised): from 17 s (8 atoms, 576 k-points, 4 steps) to 79 s (16 atoms, 320 k-points, 6 steps) on 16 vCPUs (Intel Xeon), summing to 3.7 min.", "r²SCAN single point with band energies (8 atoms, 1,200 k-points, bands at 209 k-points, spin-polarised): 29 s on 16 vCPUs (Intel Xeon).", "Together these used 3.1 vCPU-hours."]}}